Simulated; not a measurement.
{"property": "binding energies and charge levels of a defect pair", "host": "wurtzite GaN", "formula": "GaN", "space_group": "P6_3mc", "defect": "Sc on a site of Ga next to an interstitial Be", "symbol": "Sc_Ga–Be_i", "method": "The defects' values and the gaps are calculated by DFT, and not measured. The main ones are the hybrid HSE06's, with r²SCAN's beside them where those were obtained. The program is the DFT code, a plane-wave PAW code, at 420 eV, with one mean-value k-point in each supercell. In every functional the cell is held at r²SCAN's lattice, and the host's sites and the distances between them are r²SCAN's. At each charge r²SCAN relaxed many starts in the small cell (sites, bonds made or broken, spins and random moves), and the best of those in the main cell. HSE06 then relaxed the best few at the charges that might be stable, with further starts where a carrier might settle on one atom. Charged cells have Kumagai and Oba's correction (Phys. Rev. B 89, 195205), by our own code, with the static permittivity. Band edges are the perfect crystal's in the same functional, a hybrid's from a coarse mesh plus r²SCAN's change to a fine one, and they aren't shifted to the measured gap. As a check of the size, r²SCAN's lowest structures were relaxed again in the large cell. There is no spin–orbit coupling, dispersion term or vibrational energy. Each run's spin is collinear and fixed. Open shells with no net spin were tried only on dangling bonds in a covalent crystal, or where some moments had turned over by themselves. Holes on separate anions were mostly tried only with parallel spins, so their net spin is undecided.", "known_error": "Against 60 measured levels of pairs, most of them in Si and none a deep one in an oxide, this method's HSE06 missed by 0.09 eV on average and by at most 0.42, so close levels or spins may be in the wrong order, and 14 of the 60 came out metastable or at or beyond a band's edge. Against 18 measured binding energies HSE06 missed by 0.21 eV on average and by at most 0.74, nearly always binding too strongly. Other functionals' values weren't checked against measurements. Levels in wide-gap oxides and nitrides are probably less sure, since they move with the share of exact exchange. The large cell moved about 95% of r²SCAN's levels and bindings by 0.09 eV or less, though it tends to move a layered host's further. Searching 61 defects again, with three times the random moves, found a lower state in HSE06 for 5 of them, by 0.2 to 0.5 eV, and at 7 of 183 stable charges.", "definitions": "The two parts are nearest neighbours of their kinds of site, and an interstitial lies beside its partner or on an atom beside it. A binding energy is the separate parts' energy less the pair's, so it's positive where they attract. At a fixed charge the parts share it in the cheapest way that their counted states allow, which may leave a hole (h⁺) or an electron (e⁻) to the crystal. At a given Fermi level each has its own stable charge, and electrons come and go at that level. A neutral defect is the lowest of its neutral state and its charged ones with their carriers given to the crystal, at the band's edge or self-trapped. Each charge has the lowest sites, shape and spin that were found for it, so a level may join states on unlike sites. Levels are thermodynamic. Stable charges, structures and unlabelled values are HSE06's. A level at or just beyond an edge is of a localised state, and may lie inside the real gap, above all where HSE06's is too narrow. Another functional's values are for the same charges, from its own valence band, and may lie outside its own gap. They're left out where no such state was obtained in it, or its lowest isn't counted. A state isn't counted if a carrier has over 30% of its weight spread on the far half of the atoms, so shallow, hydrogen-like levels are missing, and such a donor or acceptor shows as charged across the gap. Nor is one in which the host breaks down at an extreme charge, by joining its anions with more holes than the parts bring or by further atoms leaving their sites, though most that have a milder charge's shape do count, as do most pairs with v_O at +2. Such states weren't searched in full. A state's energy is its cell's less the perfect cell's, with its electrons exchanged at the valence band's top and no reservoir for its atoms. Its nearest atoms are in Å from its middle. An atom's moment is the spin in its share of the cell, which can be a neighbour's dangling bond's. A small v is a vacancy.", "notes_with_values_in_HSE06_unless_they_name_another_method": [], "band_gap_eV": {"HSE06": 3.2, "r2SCAN": 2.35}, "binding_energies": {"at_fixed_charge": [{"reaction": "Sc_Ga(0) + Be_i(+2) → Sc_Ga–Be_i(+2)", "binding_eV": {"HSE06": 0.43, "r2SCAN": 0.44, "r2SCAN_in_the_large_cell": 0.44}}], "by_fermi_level_in_HSE06": [{"fermi_level": "the valence band's top", "reaction": "Sc_Ga(0) + Be_i(+2) → Sc_Ga–Be_i(+2)", "binding_eV": {"HSE06": 0.43}}, {"fermi_level": "mid-gap", "reaction": "Sc_Ga(0) + Be_i(+2) → Sc_Ga–Be_i(+2)", "binding_eV": {"HSE06": 0.43}}, {"fermi_level": "the conduction band's bottom", "reaction": "Sc_Ga(0) + Be_i(+2) → Sc_Ga–Be_i(+2)", "binding_eV": {"HSE06": 0.43}}], "between_neutral_defects_in_HSE06": {"binding_eV": {"HSE06": 0.43}, "with_their_carriers_in_the_crystal": ["Sc_Ga–Be_i(+2)", "Be_i(+2)"]}}, "stable_charges_in_HSE06": [2], "charge_transition_levels": [], "levels_at_or_just_beyond_an_edge_in_HSE06": [{"transition": "(+2/+1)", "above_valence_band_eV": {"HSE06": 3.3, "r2SCAN": 2.69, "r2SCAN_in_the_large_cell": 2.71}, "below_conduction_band_in_HSE06_eV": -0.1}], "parts_alone": {"Sc_Ga": {"stable_charges_in_HSE06": [0], "charge_transition_levels": []}, "Be_i": {"stable_charges_in_HSE06": [2], "charge_transition_levels": []}}, "states": [{"method": "HSE06", "charge": 2, "stable_for_fermi_levels_eV": [0.0, 3.2], "net_spin_μB": 0, "structure": "One Be lies between the sites, with 3 N at 1.63 to 1.67 Å and 5 Ga at 2.24 to 2.57 Å. One Sc lies on a 4-fold site of Ga, with 4 N at 2.04 to 2.16 Å. Those two atoms are 3.78 Å apart.", "energy_eV": {"HSE06": 1550.284}, "of_which_Kumagai_Oba_correction_eV": 0.813, "nearest_atoms": ["Be 1.60 0.92 -0.41", "Sc -1.60 -0.92 0.41", "N 0.20 0.11 -0.21", "N 3.01 0.06 -0.16", "N 1.56 2.57 -0.16", "N -1.65 -2.88 -0.17", "N -3.32 0.02 -0.17", "N -1.64 -0.95 2.48", "Ga 3.31 1.91 0.64", "Ga 1.58 -1.12 0.61", "Ga -0.18 1.92 0.61", "Ga 3.16 -0.05 -2.20", "Ga 1.53 2.76 -2.20", "Ga -0.06 -0.03 -2.22"], "next_state_found": {"method": "HSE06", "higher_by_eV": {"HSE06": 0.43}, "net_spin_μB": 0, "structure": "One Sc lies on a 4-fold site of Ga, with 4 N at 2.01 to 2.16 Å and 1 Be at 2.71 Å. One Be lies between the sites, with 3 N at 1.67 Å, 3 Ga at 2.25 to 2.26 Å and 1 Sc at 2.71 Å. Those two atoms are 2.71 Å apart."}}, {"method": "HSE06", "charge": 1, "stable_for_fermi_levels_eV": null, "net_spin_μB": 1, "structure": "One Sc lies on a 4-fold site of Ga, with 4 N at 2.05 to 2.18 Å and 1 Be at 2.48 Å. One Be lies between the sites, with 3 N at 1.73 to 1.75 Å, 5 Ga at 2.29 to 2.48 Å and 1 Sc at 2.48 Å. Those two atoms are 2.48 Å apart. Its largest moments, in μB, are 0.36 on Be and 0.18 on Sc.", "energy_eV": {"HSE06": 1553.581}, "of_which_Kumagai_Oba_correction_eV": 0.243}, {"method": "HSE06", "charge": 0, "stable_for_fermi_levels_eV": null, "net_spin_μB": 0, "structure": "One Sc lies on a 4-fold site of Ga, with 4 N at 2.06 to 2.21 Å and 1 Be at 2.41 Å. One Be lies between the sites, with 3 N at 1.78 to 1.80 Å, 5 Ga at 2.31 to 2.33 Å and 1 Sc at 2.41 Å. Those two atoms are 2.41 Å apart.", "energy_eV": {"HSE06": 1556.982}, "of_which_Kumagai_Oba_correction_eV": 0}], "search": {"charges_tried": [-2, -1, 0, 1, 2, 3, 4], "r2SCAN_relaxations_in_the_small_cell": 361, "r2SCAN_relaxations_in_the_main_cell": 35, "HSE06_relaxations": 8}, "host_crystal": {"lattice": "relaxed in r²SCAN", "primitive_cell_Å": ["3.1830 0.0000 0.0000", "-1.5915 2.7566 0.0000", "0.0000 0.0000 5.1833"], "atoms_Å": ["Ga 0.0000 1.8377 0.0001", "Ga 1.5915 0.9189 2.5917", "N 0.0000 1.8377 1.9530", "N 1.5915 0.9189 4.5447"], "static_permittivity_in_r2SCAN_xx_yy_zz": [9.6, 9.6, 10.6], "supercells": {"small": {"atoms": 72, "nearest_image_Å": 9.9}, "main": {"atoms": 156, "nearest_image_Å": 12.6, "matrix": [[3, -1, 1], [-2, -3, 2], [1, -2, -2]], "k_point": [0.23, 0.27, 0.25]}, "large": {"atoms": 312, "nearest_image_Å": 16.4}}}, "run_times": ["search of many r²SCAN relaxations, four at a time, in the small cell, 11 runs (72 to 73 atoms): 552 to 1,441 s each on 16 vCPUs (AMD EPYC, Intel Xeon).", "r²SCAN relaxation, in the main cell, 36 runs: 49 to 520 s each on 8 vCPUs (AMD EPYC, Intel Xeon).", "HSE06 band edges, in the primitive cell (4 atoms): 11 s on 32 vCPUs (AMD EPYC).", "r²SCAN band edges, in the primitive cell, 2 runs (4 atoms): 6 to 9 s each on 32 vCPUs (AMD EPYC).", "HSE06 relaxation, in the main cell, 9 runs: 6 to 10 s each on one H100.", "r²SCAN relaxation, in the large cell: 58 s on 32 vCPUs (AMD EPYC).", "r²SCAN relaxation, in the large cell, 2 runs: 6 to 8 s each on one H100."]}